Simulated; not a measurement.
{"formula": "C13H16O3", "space_group": "P2_1", "property": "orbital make-up of the electronic states", "method": {"name": "r²SCAN+rVV10, with Löwdin's projections of the states", "program": "our DFT code", "known_error": "In our tests on 61 crystals, our DFT code and VASP agreed within 0.05 eV on a centre and 1 point on a share nine times in ten, but another choice of orbitals often changes a share by 10 to 60% of itself, and typically moves a centre by 0.1 eV, or by 0.3 for an early metal's d and 0.7 for a metal's p."}, "notes": ["Our DFT code projects the states on free atoms' orbitals, made orthogonal by Löwdin's method, and our own script averages over energy, so counts and shares are approximate.", "A shell's centre is the mean energy of the middle 80% of its filled states, over all its element's atoms, and its marks are the means around their 10% and 90% points. Its count includes its share of the bonds, so a formally empty shell has one too.", "What a shell has below the lowest energy that is counted, as in the 2s bands of N, O and F, is left out, so its count can be short.", "Energies are from the valence-band top, and states are counted down to −12 eV. A shell may have gaps between its marks, so its centre is a mean and needn't be a level. Weight in a distant band can pull a mark far out, and the centre too.", "The shares of the highest filled and the lowest empty state are means over any states that are degenerate with them. Those within 0.3 eV can differ, since a flatter band nearby can outweigh that state.", "The rest of the states lies in shells that aren't named, such as most elements' outer s, or in no orbital, as between the atoms.", "The remaining notes are on the crystal's structure and ground state.", "In a crystal of molecules, the gap in r²SCAN+rVV10 was typically 35 to 45% narrower than by G₀W₀ in our tests."], "values": {"filled_shells": {"C 2p": {"electrons_per_atom": 2.8, "centre_eV": -4.25, "lower_mark_eV": -8.8, "upper_mark_eV": -0.8}, "H 1s": {"electrons_per_atom": 0.7, "centre_eV": -4.83, "lower_mark_eV": -10.0, "upper_mark_eV": -2.0}, "O 2p": {"electrons_per_atom": 4.6, "centre_eV": -3.46, "lower_mark_eV": -8.0, "upper_mark_eV": -0.6}}, "shares_within_0.3_eV_of_the_valence_band_top_percent": {"C 2p": 73, "O 2p": 25, "H 1s": 1, "the rest": 1}, "shares_within_0.3_eV_of_the_conduction_band_bottom_percent": {"C 2p": 83, "O 2p": 5, "H 1s": 3, "the rest": 9}, "shares_of_the_highest_filled_state_percent": {"C 2p": 72, "O 2p": 27, "H 1s": 1, "the rest": 1}, "shares_of_the_lowest_empty_state_percent": {"C 2p": 86, "O 2p": 2, "H 1s": 2, "the rest": 10}}, "structure": {"cell": {"a": 7.726, "b": 6.793, "c": 10.3, "beta": 89.42}, "sites": [["C", "2a", 0.0481, -0.0136, 0.0596], ["C", "2a", 0.0946, 0.0764, 0.1751], ["C", "2a", 0.168, 0.9706, 0.9582], ["C", "2a", 0.201, 0.4271, 0.3491], ["C", "2a", 0.2256, 0.3385, 0.5857], ["C", "2a", 0.2313, 0.5873, 0.2482], ["C", "2a", 0.2478, 0.5, 0.4839], ["C", "2a", 0.2619, 0.1493, 0.1913], ["C", "2a", 0.272, 0.1337, 0.5419], ["C", "2a", 0.3103, 0.2472, 0.3166], ["C", "2a", 0.3158, 0.3917, 0.7118], ["C", "2a", 0.3347, 0.0426, 0.9741], ["C", "2a", 0.3819, 0.1306, 0.0904], ["H", "2a", 0.0023, 0.0888, 0.2549], ["H", "2a", 0.0814, 0.4277, 0.9517], ["H", "2a", 0.0642, 0.3843, 0.351], ["H", "2a", 0.0853, 0.3266, 0.603], ["H", "2a", 0.1317, 0.9034, 0.867], ["H", "2a", 0.1579, 0.7185, 0.274], ["H", "2a", 0.1927, 0.541, 0.1513], ["H", "2a", 0.2071, 0.7718, 0.5472], ["H", "2a", 0.2798, 0.2923, 0.7903], ["H", "2a", 0.2798, 0.5414, 0.7397], ["H", "2a", 0.3682, 0.6284, 0.2444], ["H", "2a", 0.3835, 0.549, 0.4818], ["H", "2a", 0.4283, 0.031, 0.8955], ["H", "2a", 0.4473, 0.2893, 0.3135], ["H", "2a", 0.4562, 0.3878, 0.699], ["H", "2a", 0.5127, 0.1851, 0.1023], ["O", "2a", 0.1381, 0.659, 0.5199], ["O", "2a", 0.282, -0.0036, 0.6185], ["O", "2a", 0.2964, 0.093, 0.4167]], "relaxed_in": "r²SCAN+rVV10", "starting_structure": "a measured one from the Crystallography Open Database"}, "ground_state": {"method": "r²SCAN+rVV10", "program": "our DFT code", "energy_above_hull_meV_per_atom": 145, "magnetic_order": "none"}, "notes_on_the_results": {"notes": ["The remaining notes are on the crystal's structure and ground state.", "Its volume ends 7% smaller than in the measured structure from which it began. The calculation leaves out thermal and zero-point expansion."]}, "run_times": {"this_property": ["Our DFT code, r²SCAN+rVV10 single point with density of states (64 atoms, 48 k-points, 336-point k-mesh for the density of states): 4.3 min on 16 vCPUs (Intel Xeon)."]}}